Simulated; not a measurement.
{"formula": "Y2Ir3Al5", "space_group": "Cmc2_1", "property": "plasma frequency and Fermi velocity", "method": {"name": "r²SCAN", "program": "The DFT code and BoltzTraP2 26.3.1", "known_error": "In our tests on 28 metals, its plasma frequencies missed the measured ones by 13% in the median and were mostly too high, most of all in the magnets Fe and FeSn, at 1.7 and 2.6 times the measured."}, "notes": ["BoltzTraP2 interpolated the bands from 744 irreducible k-points. The sums over the Fermi surface are at 300 K, without spin–orbit coupling. The plasma frequency is Drude's, unscreened. All electrons are taken to have one mean free path λ, which isn't calculated. Correlations that make electrons heavier are left out."], "values": {"plasma_frequency_eV": 3.06, "rms_fermi_velocity_1e5_m_per_s": 3.81, "resistivity_times_mean_free_path_1e-16_ohm_m2": 21.1, "lowest_plasma_frequency_eV": 1.89, "highest_plasma_frequency_eV": 4.26, "resistivity_times_mean_free_path_along_best_axis_1e-16_ohm_m2": 11.6, "resistivity_times_mean_free_path_along_worst_axis_1e-16_ohm_m2": 50.5}, "structure": {"cell": {"a": 4.254, "b": 24.724, "c": 6.772}, "sites": [["Y", "4a", 0, 0.0231, 0], ["Y", "4a", 0, 0.3244, 0.0702], ["Ir", "4a", 0, 0.1098, 0.7501], ["Ir", "4a", 0, 0.2724, 0.5919], ["Ir", "4a", 0, 0.4512, 0.784], ["Al", "4a", 0, 0.0976, 0.3781], ["Al", "4a", 0, 0.2064, 0.8911], ["Al", "4a", 0, 0.2148, 0.285], ["Al", "4a", 0, 0.3725, 0.5265], ["Al", "4a", 0, 0.445, 0.1673]], "relaxed_in": "r²SCAN", "starting_structure": "a calculated one from the Alexandria database"}, "ground_state": {"method": "r²SCAN", "program": "dft", "energy_above_hull_meV_per_atom": 90, "magnetic_order": "none"}, "notes_on_the_results": {"notes": ["The plasma frequency is 4.26 eV along a, 2.53 along c and 1.89 along b, with a root mean square of 3.06. On their own k-mesh, these sums have 0.44 states per eV and atom at the Fermi level.", "The resistivity times λ is 11.6 × 10⁻¹⁶ Ω m² along a, 27.8 along c and 50.5 along b, with a harmonic mean of 21.1."]}, "run_times": {"this_property": ["r²SCAN single point with band energies, 7 runs (20 atoms, 120 k-points): from 29 s (bands at 62 k-points) to 2.1 min (bands at 320 k-points) on 16 vCPUs, summing to 9.6 min.", "BoltzTraP2, band interpolation and Boltzmann transport, 4 runs (20 atoms): from 3 s (13 bands, 62 irreducible k-points) to 5 s (13 bands, 744 irreducible k-points) on 4 vCPUs (AMD EPYC), summing to 14 s.", "Together these used 2.6 vCPU-hours."]}}